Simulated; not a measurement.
{"formula": "LaIrAs", "space_group": "P6_3/mmc", "property": "Mössbauer parameters", "of": {"nucleus": "193Ir"}, "method": {"name": "r²SCAN", "program": "dft", "known_error": "These runs use's own PAW data, which differ from the ground state's."}, "notes": ["Spin–orbit coupling is left out, which can move the gradients at and beside Ir. In our tests it moved some heavy elements' by next to nothing, and Bi's in Bi₂Se₃ by over half."], "caution": "The crystal's structure or ground state is in some doubt; see the notes after the results.", "values": {"sites": {"Ir": {"isomer_shift_mm_per_s": 0.25, "quadrupole_splitting_mm_per_s": 4.46, "Vzz_1e21_V_per_m2": 29.0, "asymmetry": 0, "Vzz_axis": "along c"}}}, "structure": {"cell": {"a": 4.258, "c": 8.483}, "sites": [["La", "2a", 0, 0, 0], ["Ir", "2c", "1/3", "2/3", 0.25], ["As", "2d", "1/3", "2/3", 0.75]], "relaxed_in": "r²SCAN", "starting_structure": "a calculated one from the Alexandria database"}, "ground_state": {"method": "r²SCAN", "program": "dft", "energy_above_hull_meV_per_atom": 92, "magnetic_order": "none"}, "notes_on_the_results": {"notes": ["The parameters are for atoms at rest. Velocities are for the γ ray of 73 keV. The splitting has the sign of eQVzz, for the ground level's tabulated quadrupole moment Q of +751 mb (Stone, IAEA, INDC(NDS)-0833, 2021).", "By Löwdin's projections in the DFT code, Ir's d orbitals hold 8.16 electrons, and dxy + dx²−y² − (dxz + dyz)/2 − dz² is −0.17, with z along the axis of Vzz. These counts move charge from anions to cations, so they compare only between sites with like neighbours, and to about 0.03 electron. A positive imbalance makes Vzz more positive, but uneven p orbitals, which aren't counted, often outweigh it.", "The isomer shift is against Ir metal, from the density at the nucleus by a straight line that is fitted to the measured shifts of 7 sites. So few sites make the known error itself unsure, and five of them are complex ions, which we calculated in salts of our own choice.", "The remaining notes are on the crystal's structure and ground state.", "Another structure of this formula, one from the Materials Project in space group I4_1md, lies 36 meV per atom below the crystal."]}, "run_times": {"this_property": ["r²SCAN single point with electric field gradients (6 atoms, 3,610 k-points): 74 s on 4 vCPUs (Intel Xeon).", "r²SCAN single point with electric field gradients on a coarser k-mesh as a check (6 atoms, 1,800 k-points): 47 s on 4 vCPUs (Intel Xeon).", "r²SCAN single point (6 atoms, 864 k-points): 19 s on 4 vCPUs (Intel Xeon).", "Together these used 9.3 vCPU-minutes."]}}